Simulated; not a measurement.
{"formula": "SrHfO3", "space_group": "R-3c", "property": "effective masses", "method": {"name": "r²SCAN without spin–orbit coupling or phonons, as the bare bands' conductivity masses, averaged over each edge's carriers at 300 K", "program": "The DFT code and BoltzTraP2 26.3.1", "known_error": "In our tests against HSE06 with spin–orbit coupling, r²SCAN's mean masses were 8% off for the electrons of 12 semiconductors and 13% off for the holes of nine, which were mostly too light."}, "notes": ["A carrier's mass is the harmonic mean over directions.", "The distance to the next band is the least at one k-point, among the states within 0.1 eV of the edge.", "The remaining notes are on the crystal's structure and ground state.", "The gap in r²SCAN is typically 20 to 30% too narrow, by our tests."], "values": {"electron_mass_mₑ": 0.75, "electron_density_of_states_mass_mₑ": 0.74, "effective_density_of_conduction_states_at_300_K_per_cm3": 1.6e+19, "conduction_bottom_at": "Γ", "distance_to_the_next_conduction_band_eV": 0.08, "hole_mass_mₑ": 2.8, "hole_masses_by_direction_mₑ": {"in the ab plane": 2.6, "along c": 3.2}, "hole_density_of_states_mass_mₑ": 7.1, "effective_density_of_valence_states_at_300_K_per_cm3": 4.8e+20, "valence_top_at": "Γ", "distance_to_the_next_valence_band_eV": 0.04}, "structure": {"cell": {"a": 5.8, "c": 14.106}, "sites": [["Sr", "6a", 0, 0, 0.25], ["Hf", "6b", 0, 0, 0], ["O", "18e", 0.4371, 0, 0.25]], "relaxed_in": "r²SCAN", "starting_structure": "a calculated one from the Open Quantum Materials Database"}, "ground_state": {"method": "r²SCAN", "program": "dft", "energy_above_hull_meV_per_atom": 0, "magnetic_order": "none"}, "run_times": {"this_property": ["r²SCAN single point with band energies, 2 runs (10 atoms, 4×4×4 k-mesh): 7 s (bands at 37 k-points) and 11 s (bands at 44 k-points) on 4 vCPUs (AMD EPYC).", "r²SCAN single point with band energies, 4 runs (10 atoms, 4×4×4 k-mesh): from 8 s (bands at 320 k-points) to 11 s (bands at 262 k-points) on 16 vCPUs (AMD EPYC), summing to 38 s.", "BoltzTraP2, band interpolation and Boltzmann transport (10 atoms, 9 bands, 580 irreducible k-points): 34 s on 4 vCPUs (AMD EPYC).", "Together these used 14 vCPU-minutes."]}}